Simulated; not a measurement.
{"formula": "YScPdAg", "space_group": "F-43m", "property": "orbital make-up of the electronic states", "method": {"name": "r²SCAN, with Löwdin's projections of the states", "program": "our DFT code", "known_error": "In our tests on 61 crystals, our DFT code and VASP agreed within 0.05 eV on a centre and 1 point on a share nine times in ten, but another choice of orbitals often changes a share by 10 to 60% of itself, and typically moves a centre by 0.1 eV, or by 0.3 for an early metal's d and 0.7 for a metal's p."}, "notes": ["Our DFT code projects the states on free atoms' orbitals, made orthogonal by Löwdin's method, and our own script averages over energy, so counts and shares are approximate.", "A shell's centre is the mean energy of the middle 80% of its filled states, over all its element's atoms, and its marks are the means around their 10% and 90% points. Its count includes its share of the bonds, so a formally empty shell has one too.", "Energies are from the Fermi level, and states are counted down to −12 eV, or −17 for Y 4d and Sc 3d. A shell may have gaps between its marks, so its centre is a mean and needn't be a level. Weight in a distant band can pull a mark far out, and the centre too.", "Densities of states are of both spins, and are converged to about 5%, except beside narrow peaks and in dips. Those at the Fermi level are averaged over about 0.1 eV, so beside a steep edge they take in its tail.", "The rest of the states lies in shells that aren't named, such as most elements' outer s, or in no orbital, as between the atoms. Most metals' empty p shells aren't projected on, so their neighbours' counts and shares take in part of that weight.", "The d shells of Y and Sc are wide enough to take in part of the neighbours' states, so their weight in the filled states and at the Fermi level can be too high."], "values": {"filled_shells": {"Y 4d": {"electrons_per_atom": 2.2, "centre_eV": -2.22, "lower_mark_eV": -5.2, "upper_mark_eV": -0.3}, "Sc 3d": {"electrons_per_atom": 1.7, "centre_eV": -1.83, "lower_mark_eV": -4.7, "upper_mark_eV": -0.2}, "Pd 4d": {"electrons_per_atom": 9.3, "centre_eV": -3.33, "lower_mark_eV": -4.0, "upper_mark_eV": -2.6}, "Ag 4d": {"electrons_per_atom": 9.7, "centre_eV": -5.5, "lower_mark_eV": -5.7, "upper_mark_eV": -4.9}}, "states_at_the_fermi_level_per_eV_per_atom": 0.71, "mean_states_per_eV_per_atom_in_ranges_from_the_fermi_level": {"−1.5 to 0 eV": 0.5, "−0.3 to 0 eV": 0.67, "0 to 0.3 eV": 0.68, "0 to 1.5 eV": 1.12}, "shares_at_the_fermi_level_percent": {"Sc 3d": 33, "Y 4d": 28, "Pd 4d": 7, "Ag 4d": 3, "the rest": 30}, "states_at_the_fermi_level_per_eV_per_atom_of_its_element": {"Y 4d": 0.78, "Sc 3d": 0.93, "Pd 4d": 0.21, "Ag 4d": 0.073}}, "structure": {"cell": {"a": 6.925}, "sites": [["Y", "4a", 0, 0, 0], ["Sc", "4b", 0.5, 0.5, 0.5], ["Pd", "4c", 0.25, 0.25, 0.25], ["Ag", "4d", 0.75, 0.75, 0.75]], "relaxed_in": "r²SCAN", "starting_structure": "a calculated one from the Alexandria database"}, "ground_state": {"method": "r²SCAN", "program": "our DFT code", "energy_above_hull_meV_per_atom": 57, "magnetic_order": "none"}, "notes_on_the_results": {"notes": ["Within 1.5 eV of the Fermi level the density of states, per eV and atom and averaged over about 0.1 eV, is highest (2.21) at +0.90 eV. It stays above half of that from +0.58 to +1.03 eV. Within 1.5 eV of the Fermi level it is lowest (0.27) at −1.35 eV."]}, "run_times": {"this_property": ["Our DFT code, r²SCAN single point with density of states (4 atoms, 9×9×9 k-mesh, 17×17×17 k-mesh for the density of states): 35 s on 4 vCPUs (Intel Xeon)."]}}